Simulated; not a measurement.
{"step": "SiBr2Cl* → SiBrCl* + Br*", "face": "C54-TiSi₂(111)", "about": "Part of a network of reactions for the thermal atomic layer deposition of TiSi2 on itself. The slab was cut from the crystal at rev-vdW-DF2's lattice (a = 4.805, b = 8.267, c = 8.541 Å), and is 6.9 Å thick, with its lowest 42% of atoms held and Si outermost. In rev-vdW-DF2 it had the lowest surface energy of 26 endings of 9 low-index faces that aren't polar, each in its smallest cell, at chemical potentials midway between those of the film's equilibria with its two neighbouring solids. In rev-vdW-DF2's tests of this slab with Cl, CO and an adatom, a finer k-mesh than the energies' moved an energy of adsorption by up to 0.01 eV (1.1%), a wider cell (where the site was the same) by 0.006 eV (0.5%), and more held layers by 0.04 eV (3.5%), where the percentages are of those energies' mean size. The film is taken to be this form of the crystal, though it may grow in another, or be amorphous.", "method": "Plane-wave PAW DFT in our DFT code. rev-vdW-DF2 made the structures and vibrations, from starts that learned potentials proposed, and r²SCAN+rVV10, optB88-vdW and RPBE are single points on those structures. optB88-vdW is close kin to rev-vdW-DF2, so their agreement shows little, and RPBE has no dispersion, so it binds large fragments too weakly. A star marks what is adsorbed. Each fragment is alone in its cell on a clean face, where a film that grows is crowded and rough. Energies are electronic, with no zero-point energy unless they say so. The slab is Ti24Si48, with its lowest 30 atoms held, in a cell of 1.36 nm² by 22.5 Å, with a dipole correction. Its k-mesh is 2×2 shifted for structures and 3×3 for energies, which are extrapolated from a Gaussian smearing of 0.2 eV. Each energy had a search for lower electronic states. rev-vdW-DF2's also tested for a magnet, and the other methods have spin only where it found one. Wavenumbers are with the slab held still, so by the reduced mass the stretch of a bond to one of its atoms is too low, by up to about half where that atom is much the lighter. Reactants and products are each at their lowest found, and apart, from runs that aren't among those timed here. Atoms count as bonded within 1.22 times the sum of their covalent radii plus 0.1 Å, and hollows of different stacking aren't told apart.", "search": "The learned potential PET-MAD began 18 scans and 40 guesses with the bonds half made, and refined the lowest, which it also tried at 24 other places. Another learned potential climbed from 32 copies of the lowest tops. DFT tried 3 of the lowest paths, and a lower one may exist. Moves between sites and conformers are taken to be faster than the step. One calculator jumped between all these structures, which is the likely cause of any warning on its trajectory's energy.", "known_errors": ["Against 15 barriers of small molecules on Ru, Rh, Ir and NiAl, derived from measurements (three are those of functionals that match molecular beams, one of them RPBE), the mean absolute error was 0.41 eV (46% of the mean size) in rev-vdW-DF2, 0.50 (55%) in r²SCAN+rVV10, 0.35 (39%) in optB88-vdW and 0.16 (18%) in RPBE. On average rev-vdW-DF2 put the 7 from the gas 0.56 eV (77%) too low, the 5 splittings on the surface 0.29 eV (31%) too low and the 3 recombinations 0.28 eV (22%) too high. In rev-vdW-DF2, 29 differences between them of over 0.2 eV (0.87 on average) were 58% off, and 86% had the right sign. So rev-vdW-DF2 missed our pass mark (0.2 eV and 25%, with differences under 50% off and 85% right in sign). RPBE met it. Trends between faces are barely tested. No measured case had a halogen, a precursor or a large ligand, or was on Mo or a silicide.", "A random 162 steps were searched again on PET-MAD alone, about three times as hard and from another seed. In rev-vdW-DF2 its top was over 0.1 eV lower (about 14% of a typical barrier) in 24, and that much higher in 11. Only 10 of the lower ones were converged saddles that lead to the products, and those were at most 0.5 eV lower.", "As a test of the program alone, VASP made r²SCAN+rVV10 single points on the same structures for 1099 steps of smaller fragments without spin. Its barriers differed from our DFT code's by a mean 0.004 eV (0.6% of their mean size), and by at most 0.03."], "outcome": "The top is a saddle that was converged on DFT's forces, with a negative curvature along its mode. DFT relaxations from its two sides gave the structures before and after it. Those could stop at 0.05 eV/Å, so either may be a shelf and no true minimum.", "top_above_the_reactants_eV": {"rev-vdW-DF2": 0.12, "r²SCAN+rVV10": 0.13, "optB88-vdW": 0.13, "RPBE": 0.05, "range": "0.08 eV, 74% of their mean size (0.01 eV without RPBE)"}, "reaction_energy_eV": {"rev-vdW-DF2": -0.05, "r²SCAN+rVV10": -0.06, "optB88-vdW": 0.0, "RPBE": -0.06, "range": "0.06 eV, of values near zero (0.06 eV without RPBE)", "signs": "too near zero to tell"}, "rates": {"about": "By transition-state theory, at kT/h over the highest in free energy of the top and the two sides, with no tunnelling, diffusion or count of equivalent paths. Where two fragments meet, a constant is per site, and is to be multiplied by both coverages. The adsorbate's atoms vibrate harmonically on a rigid slab, with imaginary modes and those under 50 cm⁻¹ raised to that, which understates the entropy of what is loosely bound.", "°C": [200, 300, 400], "forward": {"rev-vdW-DF2_zero_point_change_to_the_top_eV": -0.01, "rev-vdW-DF2_prefactor_over_the_top_at_300_°C_per_s": "2.8e+12", "log10_rate_constant_per_s": {"rev-vdW-DF2": [11.2, 11.4, 11.6], "r²SCAN+rVV10": [11.1, 11.4, 11.5], "optB88-vdW": [11.1, 11.4, 11.5], "RPBE": [12.0, 12.1, 12.1], "range": [0.9, 0.7, 0.6], "range_without_RPBE": [0.1, 0.0, 0.1]}}, "backward": {"rev-vdW-DF2_zero_point_change_to_the_top_eV": 0.0, "rev-vdW-DF2_prefactor_over_the_top_at_300_°C_per_s": "1.3e+12", "log10_rate_constant_per_s": {"rev-vdW-DF2": [10.3, 10.6, 10.8], "r²SCAN+rVV10": [10.1, 10.5, 10.7], "optB88-vdW": [10.7, 11.0, 11.1], "RPBE": [10.9, 11.1, 11.3], "range": [0.8, 0.6, 0.6], "range_without_RPBE": [0.6, 0.5, 0.4]}}}, "in_rev-vdW-DF2": {"apart": {"SiBr2Cl*": "Si to 1 Si and 1 Ti", "Br*": "Br to 1 Si and 1 Ti", "SiBrCl*": "Si to 2 Si and 1 Ti"}, "along_the_path": {"before": {"eV_against_the_top_on_the_structures_mesh": -0.12, "parting_Si2–Br4_Å": 2.36, "bonded": "Si to 1 Si and 1 Ti"}, "top": {"eV_against_the_top_on_the_structures_mesh": 0.0, "parting_Si2–Br4_Å": 3.08, "bonded": "Si to 1 Si and 1 Ti; Br to 1 Si"}, "after": {"eV_against_the_top_on_the_structures_mesh": -0.08, "parting_Si2–Br4_Å": 4.29, "bonded": "Si to 1 Si and 1 Ti; Br to 1 Si and 1 Ti"}}, "at_the_top": {"bonds_to_the_slab_Å": {"Si2–Ti(s)": [2.48], "Si2–Si(s)": [2.59], "Br4–Si(s)": [2.37]}, "own_bonds_Å": {"Cl1–Si2": 2.09, "Si2–Br3": 2.26}, "bader_charge_e": -0.74, "bader_charges_e": {"Cl1": -0.73, "Si2": 1.19, "Br3": -0.62, "Br4": -0.58}, "work_function_eV": {"clean": 4.68, "with_it": 5.11}, "d_band_centre_of_the_bonded_atoms_when_clean_eV": 1.13, "largest_move_of_a_slab_atom_Å": 0.24, "wavenumbers_cm-1": "32i 26 34 42 82 89 113 143 173 196 411 484", "structure_Å": "Cl1 0.00 0.00 2.73; Si2 1.39 -0.93 1.47; Br3 2.28 -2.54 2.78; Br4 3.37 1.23 2.43; Ti(s) 1.49 -0.58 -0.98; Si(s) -0.18 -2.35 -0.02; Si(s) 2.80 1.43 0.14"}}, "run_times": ["a search for a fragment's poses with the learned potential PET-MAD (76 atoms): 263 s on 16 vCPUs (AMD EPYC).", "a search for a step's saddles with the learned potential PET-MAD (76 atoms): 337 s on 16 vCPUs (AMD EPYC).", "rev-vdW-DF2 search for a saddle and its ends in our DFT code, with the learned potential PET-MAD choosing the steps, 2 runs (76 atoms): 252 to 430 s each on 16 vCPUs (AMD EPYC).", "rev-vdW-DF2 relaxation of a slab in our DFT code (72 atoms): 25 s on 16 vCPUs (AMD EPYC).", "rev-vdW-DF2 single point on a slab in our DFT code, with a search for lower electronic states, 3 runs (72 to 76 atoms): 15 to 214 s each on 16 vCPUs (AMD EPYC).", "r²SCAN+rVV10 single point on a slab in our DFT code, with a search for lower electronic states, 2 runs (72 to 76 atoms): 68 to 95 s each on 16 vCPUs (AMD EPYC).", "optB88-vdW single point on a slab in our DFT code, with a search for lower electronic states, 2 runs (72 to 76 atoms): 23 to 44 s each on 16 vCPUs (AMD EPYC).", "RPBE single point on a slab in our DFT code, with a search for lower electronic states, 2 runs (72 to 76 atoms): 31 to 39 s each on 16 vCPUs (AMD EPYC).", "searches for saddles and their ends with a learned potential, and not DFT (76 atoms): 15 s on one shared H100.", "rev-vdW-DF2 force constants of an adsorbate by finite differences in our DFT code (76 atoms): 257 s on 16 vCPUs (AMD EPYC)."]}